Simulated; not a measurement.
{"formula": "Ba2ZnF8", "space_group": "C2/m", "property": "magnetic ground state among collinear orders", "method": {"name": "r²SCAN", "program": "dft", "known_error": "On insulators without a U in our tests, it told rightly whether a magnet has a net moment or is an antiferromagnet in 124 of 135, missed measured ordered moments by 0.4 μB on average, and gave an order to 9 of 22 that really have none. Its competing phases and elements may have used any of our builds. Put on one zero, their energies agreed within 0.13 meV per atom in nine of ten, but about one magnetic run in fifty ended in another state."}, "notes": ["The moments are spins alone, and a site's is that within a sphere whose radius is about 0.4 of its atom's shortest bond.", "A label such as F1 counts that element's sites, in the structure's order.", "Where the moments lie on non-metals, the gap in r²SCAN can be far narrower than a hybrid functional's."], "caution": "Some of these results are doubtful; see the notes after them.", "values": {"magnetic_order": "antiferromagnetic", "kind_of_order_is_decided_in_this_method": true, "net_moment_μB_per_formula_unit": 0.0, "site_moments_μB": {"Zn": [0.27, -0.27], "F1": [0.17, -0.17], "F2": [0.15, -0.15], "F4": [0.47, -0.47]}, "list_of_orders": [{"order": "the ground state's order (spins opposed in none of the Zn–Zn pairs at 4.56 Å, all at 5.09 Å and none at 7.76 Å)", "energy_meV_per_magnetic_atom": -2.8}, {"order": "spins opposed in none of the Zn–Zn pairs at 4.56 Å, all at 5.09 Å and all at 7.76 Å", "energy_meV_per_magnetic_atom": -2.8}, {"order": "parallel spins", "energy_meV_per_magnetic_atom": 0}, {"order": "spins opposed in none of the Zn–Zn pairs at 4.56 Å, none at 5.09 Å and half at 7.76 Å", "energy_meV_per_magnetic_atom": 0.1}, {"order": "spins opposed in all of the Zn–Zn pairs at 4.56 Å, none at 5.09 Å and half at 7.76 Å", "energy_meV_per_magnetic_atom": 566}]}, "structure": {"cell": {"a": 14.852, "b": 4.562, "c": 5.09, "beta": 110.14}, "sites": [["Ba", "4i", 0.3334, 0, 0.3263], ["Zn", "2a", 0, 0, 0], ["F", "4i", 0.0803, 0, 0.3698], ["F", "4i", 0.1126, 0, 0.9168], ["F", "4i", 0.2698, 0, 0.757], ["F", "4i", 0.4979, 0, 0.1854]], "relaxed_in": "r²SCAN", "starting_structure": "a calculated one from the Alexandria database"}, "ground_state": {"method": "r²SCAN", "program": "dft", "energy_above_hull_meV_per_atom": 60}, "notes_on_the_results": {"notes": ["By their coarse meshes of k-points, the list's energies can be several meV off.", "Spins are parallel out to 4.56 Å, and opposed in all of the Zn–Zn pairs at 5.09 Å and in all at 6.84 Å.", "This is the lowest state found from eight collinear starts. The list's distances and energies, per Zn, are from rougher runs with fewer k-points, on the structure relaxed from parallel spins. With the full k-points, and relaxed only where that promised a gain, this state lies 2.8 meV per Zn below parallel spins. Relaxing this order promised next to no gain, so its structure is the one to which the parallel start relaxed. The list leaves out further states, from +0.2 up. In the list, the state at +566 is a metal."]}}